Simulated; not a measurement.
{"formula": "FeCo2Al3", "space_group": "P4/mmm", "property": "optical response and colour of a metal", "method": {"name": "r²SCAN", "program": "dft", "known_error": "In our tests on 21 metals, its reflectance near 633 nm missed the measured one by 4 percentage points in the median, but by 19 to 28 in copper, TiN and AuAl₂, and in an earlier test by 38 in VN."}, "notes": ["The spectrum is that of independent particles, without local fields or spin–orbit coupling. The free electrons' damping isn't calculated, but taken as 0.1 eV. The transitions between bands are smeared by 0.1 eV, and their lifetimes, which would smooth peaks and dips, are left out.", "A reflectance is a flat surface's at normal incidence, and the colour is that of its mirror reflection in daylight. They and ε are means over polarisations. The film is free-standing and has that mean ε, and the sunlight is AM1.5G. The sphere is far smaller than the wavelength, and a value for a range is a mean over photon energy.", "These are the figures of the magnetic order that is given, and can change much with that order. The plasma energy and colour can be far off if the moments are false.", "The lowest plasmon is taken as the first energy at which ε₁ rises through zero with an ε₂ under 2, or under 5 if that zero is sharp. The strongest peak of energy loss can lie far higher. Over 8 eV ε₁ often grazes zero, so the plasmon can be many eV wide, and another zero could have counted. Its energy hasn't been tested against measurement.", "The remaining notes are on the crystal's structure and ground state.", "r²SCAN puts the magnetic metals Cr, Fe and Co too low in energy beside many of their compounds, so one that has been made can seem unstable, most of all where that element is among its competing phases.", "r²SCAN can give a metal moments that are too large, or that the real one lacks, and can choose the wrong order."], "values": {"unscreened_plasma_energy_of_free_electrons_eV": 3.27, "least_unscreened_plasma_energy_over_polarisations_eV": 3.15, "polarisation_of_plasmon_and_onset": "along c", "lowest_plasmon_eV": 19.66, "interband_onset_eV": null, "reflectance_percent": {"450 nm": 44, "550 nm": 51, "633 nm": 51, "650 nm": 50}, "permittivity_at_633_nm": {"ε1": 2.8, "ε2": 19}, "interband_ε2": {"0.5 eV": 28, "0.75 eV": 25, "1 eV": 32, "1.25 eV": 30, "1.5 eV": 24, "2 eV": 19, "3 eV": 10, "5 eV": 10}, "colour_CIELAB": {"L*": 76, "a*": -1, "b*": 7, "C*": 7}, "sunlight_absorbed_by_an_opaque_piece_percent": 48, "daylight_through_a_10_nm_film_percent": 27, "width_of_hyperbolic_range_eV": 0.0, "absorption_of_a_small_sphere_in_water_um2_per_um3": {"400 to 700 nm": 17, "700 to 1350 nm": 5.1}, "mean_interband_ε2_from_800_to_2500_nm": 28}, "structure": {"cell": {"a": 2.791, "c": 9.054}, "sites": [["Fe", "1a", 0, 0, 0], ["Co", "2g", 0, 0, 0.3398], ["Al", "1d", 0.5, 0.5, 0.5], ["Al", "2h", 0.5, 0.5, 0.179]], "relaxed_in": "r²SCAN", "starting_structure": "a calculated one from the Alexandria database"}, "ground_state": {"method": "r²SCAN", "program": "dft", "energy_above_hull_meV_per_atom": 12, "magnetic_order": "antiferromagnetic"}, "notes_on_the_results": {"notes": ["The free electrons' plasma energy is 3.27 eV (3.1 across c and 3.5 along c). The plasmon is given for light polarised along c, where the crystal conducts best. That polarisation's ε₁ first rises through zero at 0.61 eV, but with an ε₂ of 33 that is too damped to count as a plasmon. The lowest zero that is sharp, or has little loss, is the plasmon at 19.66 eV.", "Up to 8 eV, the mean ε₂ of the transitions between bands has local peaks of 33 at 1.0 eV and 13 at 5.4 eV. For light polarised along c, the ε₂ of the transitions between bands is already over 1 at 0.3 eV, the lowest energy that is looked at, so no onset is given. A clear window, in which it stays under 1 just above the plasmon, is looked for only where the plasmon lies under 5 eV.", "At 633 nm, depending on the polarisation, it reflects 49% across c and 54% along c, a contrast of 5 points.", "Between 0.5 and 5 eV, a small sphere of it in water absorbs with its most prominent peak at 3.71 eV, where its cross-section for each volume is 35 μm² per μm³ and ε is 0.26 + 7.2i for the polarisation that absorbs most. The sphere's plasmon needs ε₁ near −3.5 and a small ε₂.", "From 2.61 eV to 3.65 eV, ε₁ is negative for one polarisation and positive for another, and that is the widest of several such stretches. But to count as hyperbolic it has to be larger in size than ε₂ in both, and no such range is 0.05 eV wide. Within that stretch it comes nearest at 2.92 eV, where ε is 2.5 + 9.8i across c and −2.9 + 12i along c."]}, "run_times": {"this_property": ["r²SCAN single point with independent-particle optics (12 atoms, 648 k-points, 76 empty bands, spin-polarised): 6.8 min on 16 vCPUs (AMD EPYC)."]}}